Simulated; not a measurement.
{"formula": "Ta3Ag", "space_group": "Cmmm", "property": "electric field gradients and quadrupole couplings", "method": {"name": "r²SCAN", "program": "dft", "known_error": "In our tests on 74 crystals, 83 quadrupole couplings of various elements lay typically 10% from the measured ones, and within 25% four times in five, though small ones can be far off."}, "notes": ["The gradients are for atoms at rest. Vzz is the tensor's principal value of largest size. A coupling is the size of eQVzz/h, for the isotope's tabulated quadrupole moment Q (Stone, IAEA, INDC(NDS)-0833, 2021). A site's number counts its element's sites in the structure's order.", "Spin–orbit coupling is left out, which can move the gradients at and beside Ta. In our tests it moved some heavy elements' by next to nothing, and Bi's in Bi₂Se₃ by over half."], "caution": "Some of these results are doubtful; see the notes after them.", "values": {"sites": {"Ta1": {"Vzz_1e21_V_per_m2": -3.18, "asymmetry": 0.53, "Vzz_axis": "along c", "isotope": "181Ta", "quadrupole_coupling_size_MHz": 244, "highest_NQR_line_MHz": 50.8}, "Ta2": {"Vzz_1e21_V_per_m2": -11.9, "asymmetry": 0.44, "Vzz_axis": "along a", "isotope": "181Ta", "quadrupole_coupling_size_MHz": 913, "highest_NQR_line_MHz": 192}, "Ag": {"Vzz_1e21_V_per_m2": -9.04, "asymmetry": 0.66}}}, "structure": {"cell": {"a": 3.395, "b": 4.46, "c": 9.379}, "sites": [["Ta", "2a", 0, 0, 0], ["Ta", "4l", 0, 0.5, 0.2467], ["Ag", "2d", 0, 0, 0.5]], "relaxed_in": "r²SCAN", "starting_structure": "a calculated one from the Alexandria database"}, "ground_state": {"method": "r²SCAN", "program": "dft", "energy_above_hull_meV_per_atom": 125, "magnetic_order": "none"}, "notes_on_the_results": {"notes": ["By Löwdin's projections, Ta1's d orbitals hold 4.12 electrons, and dxy + dx²−y² − (dxz + dyz)/2 − dz² is +0.07, with z along the axis of Vzz; Ta2's d orbitals hold 4.17 electrons, and dxy + dx²−y² − (dxz + dyz)/2 − dz² is −0.01, with z along the axis of Vzz. These counts move charge from anions to cations, so they compare only between sites with like neighbours, and to about 0.03 electron. A positive imbalance makes Vzz more positive, but uneven p orbitals, which aren't counted, often outweigh it.", "At Ag, a coarser mesh of k-points may change the gradient by up to a quarter, or by 0.04 × 10²¹ V/m² where it is small."]}, "run_times": {"this_property": ["r²SCAN single point with electric field gradients, 2 runs (4 atoms): 13 s (5,184 k-points) and 15 s (13,872 k-points) on 16 vCPUs.", "r²SCAN single point (4 atoms, 3,072 k-points): 22 s on 4 vCPUs (Intel Xeon).", "Together these used 8.9 vCPU-minutes."]}}